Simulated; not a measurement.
{"subject": "Diffusion of one S adatom on Zr(0001)", "series": ["Adatoms on Zr(0001), in which the adatom changes", "S adatoms on metals' close-packed faces, in which the substrate's metal changes"], "substrate": "The cell has Zr₆₄ and one adatom, in 12.74 × 12.74 Å at 60°, and is 22.8 Å high. It was cut from the hcp crystal (a = 3.185 Å in PBEsol, and r²SCAN+rVV10's c/a of 1.589), with close-packed rows along x, and its lowest 32 atoms are held. The clean slab was relaxed in each semilocal method, also from one random shake, which found nothing lower by over 0.02 eV. No other reconstruction was tried, whatever the real face does.", "method": {"PBEsol": "Plane-wave PAW in the DFT code, with a cutoff of 420 eV (the middle of a smooth one), 3 × 3 k-points centred on Γ, Gaussian smearing of 0.15 eV extrapolated to zero, and a dipole correction. Sites and saddles were run without spin, unless a test of each found a lower magnetic state. Each site and saddle is converged to 0.03 eV/Å on DFT's own forces, and each saddle's DFT curvature along its path is negative or nearly zero, unless a doubt says otherwise. Forces had an SCF tolerance of 1e-6 eV an atom, which is looser than the default. Each energy had the default, and the program's search for lower electronic states. In a magnetic slab that search keeps the order of the slab's moments.", "r²SCAN+rVV10": "Converged in the same way at its own lattice constant (+1.5%), with a cutoff of 450 eV. Its points began at PBEsol's, and it had no search of its own for other sites or paths.", "RPBE": "Converged in the same way at its own lattice constant (+2.4%), with a cutoff of 420 eV. Its points began at PBEsol's, and it had no search of its own for other sites or paths.", "search": "The learned potential PET-MAD-S v1.6.0 and then PET-OMAD-S v1.0.0, corrected to this case's 22 PBEsol points, proposed the structures. From 6 unlike places it found 3 sites and traced 3 paths between sites. Exchange with the surface's atoms isn't covered. Every energy here is DFT's, but which sites a saddle joins, and the stability of each point in other directions, rest on that corrected potential.", "left_out": "The energies have no zero-point or thermal part, and no spin–orbit coupling. The cell is neutral, and the surface has no defects but those named."}, "known_errors": ["Against 87 measured barriers on flat faces, mostly of metals, r²SCAN+rVV10's median error is 26% (0.08 eV), more often too high than too low, which misses our mark of 20%. Between cases that share an adatom or a substrate and differ by over 0.1 eV, it has the right order in 169 of 186 pairs, with a mean error of 47% of the mean difference. The measurements have errors too, and those of different laboratories sometimes differ severalfold. On the 67 that all three have, the median errors are 25% in r²SCAN+rVV10, 26% in PBEsol and 19% in RPBE.", "Against 26 measured adsorption energies of metal atoms, nearly all on metals, r²SCAN+rVV10's median error is 26% (0.53 eV; always guessing the measured median gives 15%), and it binds too strongly in 21. That misses our mark of 10%.", "A harder search from other starts, begun on another potential, was made for 24 random cases of this sort. It changed none of 31 barriers by over 0.03 eV, and 2 more had a value in only one of the searches. Rearranged structures are only met by chance, and it met one over 0.1 eV below the usual search's lowest in 1 of those cases. In one its lowest site was 1.6 eV (20%) higher.", "In 15 random cases on flat metals, two more layers with a finer k-mesh and more vacuum changed barriers by a mean of 0.01 eV (2% of their mean size) and at most 0.03 eV, and adsorption energies by a mean of 0.04 eV (1% or less of their mean size) and at most 0.14 eV. In 1 case the larger cell gave no barrier. In one more the two cells' lowest sites were unlike structures, 2.8 eV apart.", "In 11 random cases on flat metals, a wider cell changed barriers by a mean of 0.01 eV (3% of their mean size) and at most 0.07 eV, and adsorption energies by a mean of 0.04 eV (1% of their mean size) and at most 0.11 eV. In one more the two cells' lowest sites were unlike structures, 1.1 eV apart."], "meanings": "An adsorption energy is from the clean slab and the free atom, and is negative where the atom binds. A barrier for hopping is the highest saddle on the lowest route that was found from the adatom's lowest site to a copy of it, less that site's energy. A structure counts as rearranged, and not as a site, if an atom of the slab has left its place, or if the adatom lies over 2 Å below where it would touch the slab from above (by covalent radii).", "doubts": ["Some of these results are doubtful; see the notes after them."], "energies_eV": {"barrier for hopping, in the easiest direction": {"PBEsol": 0.122, "r²SCAN+rVV10": 0.228, "RPBE": 0.17}, "adsorption energy": {"PBEsol": -7.003, "r²SCAN+rVV10": -6.93, "RPBE": -6.276}}, "agreement_between_methods": ["The barrier for hopping spans 0.106 eV among these 3 methods, or 61% of their mean size.", "The adsorption energy spans 0.727 eV among these 3 methods, or 11% of their mean size.", "They agree on the sign of each energy that more than one of them gives."], "rates_per_second": {"about": "At 25, 100, 250 and 400 °C, for crossing one copy of that saddle from the site that its barrier counts from, by transition-state theory with no tunnelling or recrossing. The prefactors haven't been checked against measurements, and an error of 0.1 eV in a barrier changes a rate 49-fold at 25 °C and 5.6-fold at 400 °C.", "hopping, in the easiest direction": {"prefactor": "6.2e12, 7.8e12, 1.1e13, 1.4e13 (assumed to be kT/h, so these rates may be tenfold off or more)", "note": "The barrier is under 3 kT from 250 °C in PBEsol, and from 400 °C in RPBE. The motion is then no longer by separate hops, and the rate is only a scale.", "PBEsol": "5.4e10, 1.7e11, 7.3e11, 1.7e12", "r²SCAN+rVV10": "8.7e8, 6.5e9, 6.9e10, 2.8e11", "RPBE": "8.3e9, 3.9e10, 2.5e11, 7.5e11", "fastest_over_slowest": "62, 27, 10, 6.2"}}, "routes_in_PBEsol": {"barrier for hopping, in the easiest direction": "Routes of this height span the whole plane. On the corrected potential one of them has 4 moves, of 0.9, 1.1, 1.1 and 0.9 Å, and advances by (3.2, 0.0) Å."}, "sites_and_saddles_in_PBEsol": {"lowest site": {"place": "a bridge", "nearest_neighbours_A": "2 Zr at 2.49, 1 Zr at 2.79, 1 Zr at 2.84", "height_over_the_clean_slab's_outermost_atom_A": 1.53, "most_displaced_atom_of_the_slab": "Zr, by 0.39 Å", "adatom's_Hirshfeld_moment_muB": 0.0, "change_in_the_work_function_eV": -0.04, "atoms_around_the_adatom_A": "S 0.00 0.00 0.00; Zr 1.82 0.12 -1.70; Zr -1.81 0.13 -1.71; Zr 0.00 -2.48 -1.29; Zr 0.00 2.55 -1.26; Zr 0.00 1.00 -3.96"}, "saddle of the hop": {"energy_over_the_lowest_site_eV": 0.122, "place": "0.4 Å from an hcp hollow (above an atom of the second layer)", "nearest_neighbours_A": "2 Zr at 2.51, 1 Zr at 2.61", "height_over_the_clean_slab's_outermost_atom_A": 1.78, "most_displaced_atom_of_the_slab": "Zr, by 0.28 Å", "adatom's_Hirshfeld_moment_muB": 0.0, "change_in_the_work_function_eV": 0.05, "adatom's_rough_share_of_the_motion_along_the_path": 0.56, "atoms_around_the_adatom_A": "S 0.00 0.00 0.00; Zr -1.71 -0.48 -1.77; Zr 1.71 -0.48 -1.77; Zr 0.00 2.12 -1.53; Zr 0.00 -3.29 -1.73; Zr 0.00 0.40 -4.14"}, "other site 1": {"energy_over_the_lowest_site_eV": 0.029, "place": "an fcc hollow (above no atom of the second layer)", "nearest_neighbours_A": "3 Zr at 2.52", "height_over_the_clean_slab's_outermost_atom_A": 1.68, "most_displaced_atom_of_the_slab": "Zr, by 0.11 Å", "adatom's_Hirshfeld_moment_muB": 0.0, "change_in_the_work_function_eV": 0.06, "atoms_around_the_adatom_A": "S 0.00 0.00 0.00; Zr -1.67 0.96 -1.63; Zr 0.00 -1.93 -1.63; Zr 1.67 0.97 -1.62; Zr 0.00 3.72 -1.69; Zr -3.22 -1.86 -1.69; Zr 3.22 -1.86 -1.69"}, "other site 2": {"energy_over_the_lowest_site_eV": 0.078, "place": "an hcp hollow (above an atom of the second layer)", "nearest_neighbours_A": "3 Zr at 2.53", "height_over_the_clean_slab's_outermost_atom_A": 1.91, "most_displaced_atom_of_the_slab": "Zr, by 0.18 Å", "adatom's_Hirshfeld_moment_muB": 0.0, "change_in_the_work_function_eV": 0.07, "atoms_around_the_adatom_A": "S 0.00 0.00 0.00; Zr 0.00 1.84 -1.74; Zr -1.60 -0.92 -1.73; Zr 1.60 -0.92 -1.73; Zr 3.17 1.83 -1.98; Zr -3.17 1.83 -1.98; Zr 0.00 -3.66 -1.98"}}, "clean_surface": {"work_function_eV": {"PBEsol": 4.28, "r²SCAN+rVV10": 4.06, "RPBE": 4.03}, "top_layer's_d_band_centre_from_the_Fermi_level_eV": {"PBEsol": {"Zr": 1.35}}, "largest_Hirshfeld_moment_of_an_atom_muB": {"PBEsol": 0.0, "r²SCAN+rVV10": 1.06, "RPBE": 0.62}}, "free_atom": {"moment_muB": {"PBEsol": 2.0, "r²SCAN+rVV10": 2.0, "RPBE": 2.0}}, "notes_on_the_results": {"doubts": ["For the lowest site, saddle of the hop, other site 1, other site 2 and clean slab, the program warned in RPBE that it couldn't confirm the electronic state as the lowest.", "The clean slab is magnetic in r²SCAN+rVV10 (up to 1.06 μB on an atom) and RPBE (up to 0.62 μB on an atom), but not in PBEsol. That magnetism may be an error of the functional, which its values then carry."]}, "run_times": ["r²SCAN+rVV10 relaxation of a bulk metal in the DFT code (2 atoms): 15 s on 8 vCPUs (AMD EPYC).", "r²SCAN+rVV10 relaxation of a clean slab (64 atoms): 4,417 s on 16 vCPUs (AMD EPYC).", "PBEsol relaxation of a bulk metal in the DFT code (2 atoms): 10 s on 8 vCPUs (AMD EPYC).", "PBEsol relaxation of a clean slab, 2 runs (64 atoms): 70 to 541 s each on 16 vCPUs (AMD EPYC).", "search for sites and paths on the learned potential PET-MAD-S v1.6.0 (65 atoms): 151 s on 8 vCPUs (AMD EPYC).", "PBEsol single points that steer the search in the DFT code, 4 runs (65 atoms): 9 to 16 s each on one H100.", "search for sites and paths on the learned potential PET-OMAD-S v1.0.0, corrected to the DFT points so far, 4 runs (65 atoms): 66 to 118 s each on 8 vCPUs (AMD EPYC, Intel Xeon).", "PBEsol points that settle a minimum, and its search for lower states, in the DFT code, 3 runs (65 atoms): 37 to 47 s each on one H100.", "PBEsol points that settle a saddle, and its search for lower states, in the DFT code, 2 runs (65 atoms): 32 to 45 s each on one H100.", "PBEsol single point of a clean slab, with the search for lower states, in the DFT code (64 atoms): 431 s on 16 vCPUs (AMD EPYC).", "PBEsol states of a free atom in the DFT code (1 atoms): 37 s on 8 vCPUs (AMD EPYC).", "PBEsol single points for the adatom's vibrations in the DFT code, 2 runs (65 atoms): 20 to 23 s each on one H100.", "r²SCAN+rVV10 single point of a clean slab, with the search for lower states, in the DFT code (64 atoms): 990 s on 16 vCPUs (AMD EPYC).", "r²SCAN+rVV10 states of a free atom in the DFT code (1 atoms): 236 s on 8 vCPUs (AMD EPYC).", "r²SCAN+rVV10 points that settle a minimum, and its search for lower states, in the DFT code, 3 runs (65 atoms): 91 to 95 s each on one H100.", "r²SCAN+rVV10 points that settle a saddle, and its search for lower states, in the DFT code, 2 runs (65 atoms): 40 to 111 s each on one H100.", "RPBE relaxation of a bulk metal in the DFT code (2 atoms): 9 s on 8 vCPUs (AMD EPYC).", "RPBE relaxation of a clean slab, 2 runs (64 atoms): 153 to 916 s each on 16 vCPUs (Intel Xeon).", "RPBE single point of a clean slab, with the search for lower states, in the DFT code (64 atoms): 1,692 s on 16 vCPUs (Intel Xeon).", "RPBE states of a free atom in the DFT code (1 atoms): 31 s on 8 vCPUs (AMD EPYC).", "RPBE points that settle a minimum, and its search for lower states, in the DFT code, 3 runs (65 atoms): 40 to 61 s each on one H100.", "RPBE points that settle a saddle, and its search for lower states, in the DFT code, 2 runs (65 atoms): 38 to 83 s each on one H100."]}